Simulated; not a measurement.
{"material": "amorphous SiO₂/largely crystalline HfO₂ with an oxide layer of 75% Y and 25% W", "family": "dipole layers between amorphous silica and largely crystalline hafnia", "design": {"dopant": "Y", "codopant": "W", "share": 25}, "added_cations_1e14_per_cm2": {"W": 1.81, "Y": 5.44}, "method": "Learned potentials made this structure. NEP89 quenched the two films, and PET-MAD relaxed them, and then, with every mass set to 25 u, melted the middle of the stack at 5000 K, held it at 3200 K for 4.5 ps, cooled it to 1400 K in 9 ps and then to 100 K, and relaxed it. r²SCAN at 500 eV (PAW, Γ point, dipole correction) then relaxed it for up to 12 steps, towards 0.12 eV/Å. Atoms tagged 0 stayed where the potentials put them, and those tagged 2 moved as one body. The undoped stacks' and crystalline oxides' values were calculated beforehand in the DFT code, with the same PAW files. A threshold shift is the vacuum step of a blank, which is the same stack with a layer of HfO₂, less this stack's.", "check_against_measurements": "This method missed its check: for six elements, differences between mean shifts were 0.32 V off, where 0.25 was allowed and predicting no change gives 0.44. That supports a large change's direction, and not its size. The other quantities are unchecked. No measured shift was compared for W. Measured with Y alone, in other stacks: −0.14 V for 0.1 nm of its oxide, and −0.22 V for 0.7 nm (Zheng et al., IEEE Transactions on Electron Devices, 2022).", "limits": "There is no silicon channel, gate metal or fixed charge, and the layer was put at the interface by hand. The potentials have no explicit long-range electrostatics. PET-MAD's energies favour large dipoles more than r²SCAN's do, so it probably exaggerates differences between layers. The slab's free faces can set its gap. The melt's height is fixed by an assumed volume for each oxide, which the added thickness mostly repeats.", "note": "This is one small glass. Its step scatters from glass to glass by 0.6 to 1.2 V, depending on the layer, so only the mean of many is a prediction. A state's shares are as the DFT code divides it among the atoms, and another division would give other shares.", "zero_of_the_shifts": "The blank only adds HfO₂ to HfO₂, which should shift nothing, yet its vacuum step lies 0.26 ± 0.05 V from that of the stack with no layer, for an unknown cause. So the zero of these shifts is unsure by about that much, and those from the blank were mostly more negative than the measured ones.", "threshold_shift_of_all_cells_V": {"mean": -0.401, "standard_error": 0.072, "cells": 128, "mean_from_the_stack_with_no_layer": -0.137}, "r2SCAN": {"vacuum_step_hafnia_less_silica_eV": -1.781, "slab_gap_eV": 3.476, "highest_filled_state_shares": {"O": 0.96, "Si": 0.03, "Hf": 0.0, "Y": 0.01, "W": 0.0}, "lowest_empty_state_shares": {"O": 0.4, "Si": 0.01, "Hf": 0.02, "Y": 0.02, "W": 0.55}, "threshold_shift_V": -0.222, "largest_force_left_eV_per_angstrom": 0.079, "dopants": {"W": {"effective_coordination_number": 4.53, "oxygen_bond_angstrom": 1.847, "share_of_its_oxygens_on_Si": 0.2, "share_of_its_oxygens_on_Hf": 0.5}, "Y": {"effective_coordination_number": 5.57, "oxygen_bond_angstrom": 2.28, "share_of_its_oxygens_on_Si": 0.4, "share_of_its_oxygens_on_Hf": 0.56}}, "Si_O_Si_bridges": 42, "oxygens_on_one_Si": 12, "O_O_bonds": 0}, "structure_from_the_learned_potentials": {"cell_angstrom": [10.5, 10.5, 30.0], "elements": "O O Si O Si Si Si O O O O Si O O O O O O O Si O Si O Si O Si Si O O Si O Si O O O O O Si O O Si O Si Si O O Si O O O O Si Si O O O Si O Si O O O O O O O O Si O Si Si O Hf O O Hf O Hf O O Hf O Hf O O O O O Hf Hf O O Hf O O O O Hf O O Hf O O O O O O O Hf Hf O O O O Hf O Hf O Hf Hf O O Hf Hf Hf O O Hf O O Hf O Hf O O O O Hf O Hf O O O O O Y O O O W Y O W O O Y O O O O O O Y Y Y O O", "tags": "01110001101101101001010101101101101111000100010111111011000110001001110122111111122221211221121121211211112212212122222112221121222221112211212111111111111111111111111", "positions_angstrom": [[1.367, 3.552, 9.107], [0.949, 4.829, 11.503], [7.091, 4.58, 9.505], [4.428, 3.902, 12.402], [2.68, 0.043, 7.312], [1.785, 3.06, 7.611], [7.221, 2.867, 5.996], [4.437, 9.319, 13.066], [8.929, 8.993, 11.005], [1.906, 1.447, 7.544], [6.442, 9.793, 11.534], [3.936, 7.934, 12.359], [5.672, 4.278, 8.699], [3.137, 3.981, 19.17], [4.78, 6.587, 12.686], [3.459, 10.0, 8.658], [6.583, 4.182, 19.483], [0.466, 3.497, 6.685], [2.461, 7.602, 8.637], [3.089, 1.282, 16.949], [6.526, 1.433, 5.594], [1.574, 7.392, 14.315], [8.234, 2.994, 7.348], [7.749, 9.998, 10.599], [9.153, 5.465, 6.618], [5.036, 5.098, 13.298], [8.753, 2.487, 10.964], [6.089, 9.77, 6.828], [8.283, 0.979, 10.868], [5.493, 0.002, 12.638], [8.081, 5.749, 8.936], [0.074, 8.976, 10.992], [10.369, 2.52, 10.963], [5.876, 3.805, 6.208], [0.229, 0.77, 15.767], [0.373, 7.378, 11.291], [6.739, 5.06, 11.023], [1.196, 3.417, 10.7], [10.291, 7.312, 7.931], [7.688, 7.738, 7.406], [4.943, 3.433, 7.519], [7.222, 1.893, 15.921], [8.811, 6.591, 7.739], [9.366, 3.856, 6.466], [3.839, 0.305, 6.164], [3.807, 8.241, 10.785], [5.399, 0.698, 6.561], [4.741, 1.288, 11.989], [9.001, 5.717, 12.199], [4.616, 4.834, 14.816], [2.506, 7.696, 13.045], [0.079, 6.052, 12.149], [7.724, 4.747, 12.295], [5.242, 8.067, 8.618], [8.05, 3.298, 9.768], [6.487, 9.735, 16.384], [3.756, 8.474, 9.19], [8.5, 3.417, 5.076], [6.584, 8.789, 7.996], [2.816, 1.989, 13.607], [2.556, 2.672, 11.136], [1.533, 9.385, 7.015], [3.312, 3.668, 7.309], [7.314, 9.8, 9.045], [6.285, 0.411, 13.974], [0.505, 9.265, 9.408], [5.182, 1.82, 7.751], [7.154, 0.397, 15.345], [8.213, 3.198, 12.328], [3.64, 2.469, 12.336], [1.046, 8.33, 8.194], [0.744, 9.942, 12.084], [8.355, 9.612, 23.39], [4.857, 0.547, 24.917], [5.101, 4.812, 17.392], [1.19, 10.429, 19.515], [0.806, 4.746, 16.977], [4.792, 5.225, 19.313], [10.016, 9.308, 19.733], [6.804, 6.855, 18.829], [10.122, 2.645, 20.809], [10.102, 5.48, 23.108], [1.35, 4.36, 23.394], [3.105, 0.224, 23.105], [3.103, 5.471, 23.099], [1.41, 6.857, 20.926], [10.105, 0.229, 23.097], [1.945, 1.293, 18.158], [8.356, 0.094, 19.623], [6.605, 6.947, 24.49], [1.353, 0.546, 24.918], [8.414, 4.051, 21.24], [4.992, 0.171, 19.41], [1.35, 2.988, 24.868], [4.864, 6.796, 20.718], [6.714, 1.295, 19.318], [4.85, 2.989, 24.872], [8.375, 5.26, 19.491], [3.102, 2.945, 22.912], [4.812, 7.769, 17.047], [6.617, 2.714, 20.821], [8.352, 5.799, 24.924], [3.068, 6.668, 18.798], [1.33, 4.064, 21.259], [7.282, 7.006, 16.168], [1.555, 9.363, 21.248], [10.103, 8.202, 22.911], [6.604, 8.2, 22.907], [6.576, 7.945, 20.767], [10.104, 6.95, 24.496], [4.854, 5.798, 24.913], [4.892, 9.334, 21.165], [10.105, 2.953, 22.91], [8.415, 1.546, 21.094], [3.105, 6.944, 24.487], [3.104, 8.197, 22.903], [10.106, 1.696, 24.492], [6.606, 0.228, 23.1], [6.605, 1.694, 24.495], [3.046, 2.85, 20.858], [2.974, 10.5, 15.957], [8.355, 0.546, 24.918], [1.354, 9.611, 23.389], [3.104, 1.694, 24.496], [10.075, 7.725, 20.852], [4.655, 1.581, 20.766], [8.354, 8.241, 24.863], [3.126, 7.977, 20.679], [4.853, 8.239, 24.861], [8.356, 2.988, 24.865], [4.854, 4.356, 23.393], [6.605, 5.475, 23.102], [8.354, 4.363, 23.395], [8.757, 9.894, 17.588], [3.145, 9.457, 19.143], [6.551, 9.264, 19.06], [1.356, 8.24, 24.862], [4.855, 9.61, 23.389], [8.28, 4.883, 17.483], [9.631, 5.689, 16.29], [1.356, 5.798, 24.919], [1.449, 1.543, 20.803], [6.599, 2.949, 22.914], [10.015, 1.265, 19.087], [9.734, 7.749, 16.147], [0.336, 2.504, 17.25], [0.471, 6.328, 13.752], [10.041, 3.844, 19.212], [8.081, 9.367, 21.25], [9.93, 9.558, 16.288], [1.583, 0.304, 13.941], [0.826, 9.412, 17.602], [6.5, 8.083, 17.286], [4.785, 4.084, 21.242], [1.074, 8.84, 14.893], [1.297, 5.34, 19.341], [2.599, 2.688, 16.303], [8.58, 10.115, 15.028], [8.864, 4.54, 15.022], [6.68, 4.952, 13.532], [8.244, 6.75, 21.009], [9.959, 6.542, 19.122], [2.706, 8.525, 16.977], [6.833, 4.09, 15.886], [3.182, 4.785, 16.397], [4.469, 1.148, 17.768], [2.361, 6.771, 15.591]]}, "structure_after_r2SCAN": {"cell_angstrom": [10.5, 10.5, 30.0], "elements": "O O Si O Si Si Si O O O O Si O O O O O O O Si O Si O Si O Si Si O O Si O Si O O O O O Si O O Si O Si Si O O Si O O O O Si Si O O O Si O Si O O O O O O O O Si O Si Si O Hf O O Hf O Hf O O Hf O Hf O O O O O Hf Hf O O Hf O O O O Hf O O Hf O O O O O O O Hf Hf O O O O Hf O Hf O Hf Hf O O Hf Hf Hf O O Hf O O Hf O Hf O O O O Hf O Hf O O O O O Y O O O W Y O W O O Y O O O O O O Y Y Y O O", "tags": "01110001101101101001010101101101101111000100010111111011000110001001110122111111122221211221121121211211112212212122222112221121222221112211212111111111111111111111111", "positions_angstrom": [[1.367, 3.552, 9.107], [0.833, 4.778, 11.472], [7.074, 4.593, 9.502], [4.431, 3.705, 12.288], [2.68, 0.043, 7.312], [1.785, 3.06, 7.611], [7.221, 2.867, 5.996], [4.463, 9.152, 13.083], [8.9, 8.985, 10.988], [1.906, 1.447, 7.544], [6.415, 9.693, 11.533], [3.859, 7.844, 12.33], [5.672, 4.278, 8.699], [2.754, 4.03, 19.024], [4.601, 6.425, 12.573], [3.459, 10.0, 8.658], [6.188, 4.161, 19.369], [0.466, 3.497, 6.685], [2.461, 7.602, 8.637], [2.7, 1.333, 16.858], [6.526, 1.433, 5.594], [1.436, 7.385, 14.228], [8.234, 2.994, 7.348], [7.705, 9.975, 10.605], [9.153, 5.465, 6.618], [4.896, 4.955, 13.194], [8.673, 2.469, 10.958], [6.089, 9.77, 6.828], [8.168, 0.971, 10.912], [5.387, -0.103, 12.559], [8.081, 5.749, 8.936], [0.033, 8.944, 10.961], [10.287, 2.466, 10.916], [5.876, 3.805, 6.208], [-0.104, 0.714, 15.691], [0.3, 7.331, 11.208], [6.682, 5.061, 11.008], [1.109, 3.37, 10.679], [10.291, 7.312, 7.931], [7.688, 7.738, 7.406], [4.943, 3.433, 7.519], [7.037, 1.846, 15.906], [8.811, 6.591, 7.739], [9.366, 3.856, 6.466], [3.839, 0.305, 6.164], [3.774, 8.244, 10.778], [5.399, 0.698, 6.561], [4.59, 1.086, 11.79], [8.893, 5.722, 12.186], [4.393, 4.677, 14.689], [2.412, 7.672, 12.99], [-0.024, 6.025, 12.082], [7.633, 4.733, 12.298], [5.242, 8.067, 8.618], [8.0, 3.293, 9.761], [6.128, 9.764, 16.264], [3.756, 8.474, 9.19], [8.5, 3.417, 5.076], [6.584, 8.789, 7.996], [2.852, 1.821, 13.576], [2.419, 2.584, 11.162], [1.533, 9.385, 7.015], [3.312, 3.668, 7.309], [7.314, 9.8, 9.045], [6.074, 0.512, 13.874], [0.505, 9.265, 9.408], [5.182, 1.82, 7.751], [6.888, 0.381, 15.266], [8.158, 3.197, 12.322], [3.584, 2.302, 12.254], [1.046, 8.33, 8.194], [0.684, 9.899, 12.068], [7.954, 9.581, 23.243], [4.456, 0.516, 24.77], [4.742, 4.822, 17.277], [0.822, 10.436, 19.37], [0.453, 4.801, 16.906], [4.425, 5.255, 19.192], [9.651, 9.34, 19.647], [6.363, 6.83, 18.748], [9.736, 2.63, 20.66], [9.701, 5.449, 22.961], [0.949, 4.33, 23.247], [2.704, 0.193, 22.958], [2.702, 5.44, 22.952], [0.99, 6.873, 20.776], [9.704, 0.198, 22.95], [1.54, 1.348, 18.038], [7.981, 0.077, 19.47], [6.204, 6.916, 24.343], [0.952, 0.515, 24.771], [8.015, 4.02, 21.108], [4.597, 0.195, 19.276], [0.949, 2.957, 24.721], [4.468, 6.788, 20.656], [6.331, 1.277, 19.194], [4.448, 2.958, 24.725], [7.97, 5.237, 19.387], [2.701, 2.914, 22.765], [4.541, 7.742, 16.857], [6.223, 2.685, 20.685], [7.951, 5.769, 24.777], [2.713, 6.747, 18.717], [0.94, 4.067, 21.11], [7.135, 7.059, 16.183], [1.202, 9.376, 21.101], [9.702, 8.172, 22.764], [6.202, 8.17, 22.76], [6.171, 7.927, 20.643], [9.703, 6.919, 24.349], [4.453, 5.767, 24.766], [4.508, 9.337, 21.019], [9.704, 2.922, 22.763], [8.04, 1.518, 20.944], [2.704, 6.914, 24.34], [2.703, 8.166, 22.756], [9.704, 1.665, 24.345], [6.204, 0.197, 22.953], [6.204, 1.663, 24.348], [2.646, 2.876, 20.702], [2.668, 10.519, 15.915], [7.954, 0.515, 24.771], [0.953, 9.58, 23.242], [2.703, 1.663, 24.349], [9.657, 7.718, 20.706], [4.251, 1.585, 20.628], [7.952, 8.21, 24.716], [2.736, 7.982, 20.541], [4.452, 8.208, 24.714], [7.955, 2.957, 24.719], [4.452, 4.326, 23.246], [6.204, 5.445, 22.955], [7.953, 4.332, 23.248], [8.392, 9.677, 17.472], [2.788, 9.507, 19.0], [6.163, 9.257, 18.919], [0.955, 8.209, 24.715], [4.454, 9.58, 23.242], [7.867, 4.84, 17.403], [9.246, 5.721, 16.268], [0.955, 5.768, 24.772], [1.056, 1.553, 20.649], [6.198, 2.918, 22.768], [9.612, 1.262, 18.904], [9.559, 7.715, 15.875], [-0.086, 2.544, 17.084], [0.365, 6.307, 13.663], [9.656, 3.858, 19.091], [7.687, 9.343, 21.097], [9.63, 9.495, 16.177], [1.379, 0.339, 13.92], [0.495, 9.359, 17.512], [6.198, 8.122, 17.2], [4.382, 4.079, 21.101], [0.947, 8.832, 14.813], [0.914, 5.368, 19.179], [2.148, 2.679, 16.124], [8.276, 10.047, 14.932], [8.626, 4.474, 15.02], [6.532, 4.895, 13.501], [7.848, 6.724, 20.895], [9.527, 6.557, 18.949], [2.422, 8.524, 16.866], [6.522, 4.002, 15.827], [2.875, 4.737, 16.227], [4.077, 1.288, 17.692], [2.186, 6.744, 15.513]]}, "run_times": ["melt and quench of 2 cells with the learned potential PET-MAD, 64 runs (167 atoms): 2,083 to 6,681 s each on 4 vCPUs (AMD EPYC, Intel Xeon).", "r²SCAN relaxation, 128 runs (167 atoms): 107 to 625 s each on 16 vCPUs (AMD EPYC, Intel Xeon).", "HSE06 single point, 4 runs (167 atoms): 434 to 575 s each on 16 vCPUs (AMD EPYC)."]}